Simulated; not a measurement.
{"formula": "ScInS3", "space_group": "Cmc2_1", "property": "band gap", "method": {"name": "HSE06, without phonons or spin–orbit coupling, but for the values that name the coupling", "program": "dft", "known_error": "In our tests on 150 semiconductors to which it gave 1 to 4 eV, HSE06 missed the measured gap by 0.3 eV on average, and was up to about 1 eV too narrow in ionic ones."}, "notes": ["Coordinates of k are in the reciprocal axes of the conventional cell."], "structure": {"cell": {"a": 3.87, "b": 19.01, "c": 6.332}, "sites": [["Sc", "4a", 0, 0.1698, 0], ["In", "4a", 0, 0.3896, 0.0615], ["S", "4a", 0, 0.0602, 0.7466], ["S", "4a", 0, 0.2738, 0.267], ["S", "4a", 0, 0.3923, 0.682]], "relaxed_in": "r²SCAN+rVV10", "starting_structure": "a calculated one from the Alexandria database"}, "values": {"band_gap_eV": 2.67, "gap_type": "indirect", "valence_top_at": "Γ", "conduction_bottom_at": "zone-boundary point k = (0, 1, 0)", "least_direct_gap_eV": 2.78, "least_direct_gap_at": "Γ", "band_gap_with_spin_orbit_eV": 2.67}, "ground_state": {"method": "r²SCAN+rVV10", "program": "dft", "energy_above_hull_meV_per_atom": 52, "band_gap_eV": 1.98, "magnetic_order": "none"}, "notes_on_the_results": {"notes": ["Spin–orbit coupling doesn't change the gap in r²SCAN on this structure, and so is taken not to change HSE06's."]}, "run_times": {"this_property": ["HSE06 single point with band energies (10 atoms, 36 k-points, bands at 1 k-point): 30 s on 16 vCPUs (AMD EPYC).", "r²SCAN single point, 2 runs (10 atoms): 4 s (36 k-points) and 9 s (200 k-points) on 4 vCPUs (AMD EPYC).", "r²SCAN single point with band energies, 2 runs (10 atoms, 36 k-points): 6 s (bands at 14 k-points) and 14 s (bands at 62 k-points) on 4 vCPUs (AMD EPYC).", "r²SCAN+SOC single point with band energies (10 atoms, 36 k-points, with a search for the band edges): 99 s on 16 vCPUs (AMD EPYC).", "Together these used 37 vCPU-minutes.", "Of these, the runs added for a study of the band edges with spin–orbit coupling used 29 vCPU-minutes."]}}